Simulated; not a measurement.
{"formula": "ZrPdPtZn", "space_group": "I-4m2", "property": "electric field gradients and quadrupole couplings", "method": {"name": "r²SCAN", "program": "our DFT code", "known_error": "These runs use's own PAW data, which differ from the ground state's."}, "notes": ["The gradients are for atoms at rest. Vzz is the tensor's principal value of largest size. A coupling is the size of eQVzz/h, for the isotope's tabulated quadrupole moment Q (Stone, IAEA, INDC(NDS)-0833, 2021).", "Spin–orbit coupling is left out, which can move the gradients at and beside Pt. In our tests it moved some heavy elements' by next to nothing, and Bi's in Bi₂Se₃ by over half.", "We haven't compared a gradient at Pt with measurement, so the known error doesn't cover it."], "caution": "Some of these results are doubtful; see the notes after them.", "values": {"sites": {"Zr": {"Vzz_1e21_V_per_m2": -0.27, "asymmetry": 0.0, "isotope": "91Zr", "quadrupole_coupling_size_MHz": 1.13, "highest_NQR_line_MHz": 0.339}, "Pd": {"Vzz_1e21_V_per_m2": -2.32, "asymmetry": 0.0, "isotope": "105Pd", "quadrupole_coupling_size_MHz": 36.9, "highest_NQR_line_MHz": 11.1}, "Pt": {"Vzz_1e21_V_per_m2": -15.2, "asymmetry": 0.0, "Vzz_axis": "along c"}, "Zn": {"Vzz_1e21_V_per_m2": 0.12, "asymmetry": 0.0, "isotope": "67Zn", "quadrupole_coupling_size_MHz": 0.341, "highest_NQR_line_MHz": 0.102}}}, "structure": {"cell": {"a": 4.1, "c": 7.671}, "sites": [["Zr", "2a", 0, 0, 0], ["Pd", "2c", 0, 0.5, 0.25], ["Pt", "2d", 0, 0.5, 0.75], ["Zn", "2b", 0, 0, 0.5]], "relaxed_in": "r²SCAN", "starting_structure": "a calculated one from the Alexandria database"}, "ground_state": {"method": "r²SCAN", "program": "our DFT code", "energy_above_hull_meV_per_atom": 68, "magnetic_order": "none"}, "notes_on_the_results": {"notes": ["By Löwdin's projections in our DFT code, Pt's d orbitals hold 9.02 electrons, and dxy + dx²−y² − (dxz + dyz)/2 − dz² is −0.01, with z along the axis of Vzz. These counts move charge from anions to cations, so they compare only between sites with like neighbours, and to about 0.03 electron. A positive imbalance makes Vzz more positive, but uneven p orbitals, which aren't counted, often outweigh it.", "The gradient at Pd and Pt is what is left of large parts that cancel. In our repeats of gradients over 0.3 × 10²¹ V/m² that passed our other checks, our DFT code's and VASP's sizes differed by over a quarter at 3 of 36 sites of Pd.", "At Zr, Pd and Zn, a coarser mesh of k-points may change the gradient by up to a quarter, or by 0.04 × 10²¹ V/m² where it is small."]}, "run_times": {"this_property": ["Our DFT code, r²SCAN single point with electric field gradients (4 atoms, 16,000 k-points): 1.7 min on 4 vCPUs (Intel Xeon).", "Our DFT code, r²SCAN single point with electric field gradients on a coarser k-mesh as a check (4 atoms, 6,400 k-points): 47 s on 4 vCPUs (Intel Xeon).", "Our DFT code, r²SCAN single point (4 atoms, 3,456 k-points): 29 s on 4 vCPUs (AMD EPYC).", "Together these used 12 vCPU-minutes."]}}